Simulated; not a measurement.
{"formula": "C19H16N2O2", "space_group": "P-1", "property": "effective masses", "method": {"name": "r²SCAN+rVV10 without spin–orbit coupling or phonons, as the bare bands' conductivity masses, averaged over each edge's carriers at 300 K", "program": "The DFT code and BoltzTraP2 26.3.1"}, "notes": ["A carrier's mass is the harmonic mean over directions.", "The distance to the next band is the least at one k-point, among the states within 0.1 eV of the edge.", "A density-of-states mass gives the effective density of states at 300 K, and can lie under the conductivity mass where a band isn't parabolic.", "Values are capped at 50 mₑ. A heavier mass is only rough, and the interpolation's noise can make it far too light.", "Coordinates of k are in the reciprocal axes of the conventional cell.", "The remaining notes are on the crystal's structure and ground state.", "In a crystal of molecules, the gap in r²SCAN+rVV10 was typically 35 to 45% narrower than by G₀W₀ in our tests."], "caution": "Some of these results are doubtful; see the notes after them.", "values": {"electron_mass_mₑ": 15, "electron_masses_by_direction_mₑ": {"at 3° from a": 5.9, "at 23° from the normal to the ab plane": 43, "at 19° from [01−1]": "over 50"}, "electron_density_of_states_mass_mₑ": 11, "effective_density_of_conduction_states_at_300_K_per_cm3": 8.6e+20, "conduction_bottom_at": "zone-boundary point k = (0, 0, 0.5)", "distance_to_the_next_conduction_band_eV": 0.03, "hole_mass_mₑ": 28, "hole_masses_by_direction_mₑ": {"at 11° from [011]": 17, "at 12° from [01−1]": 26, "at 5° from the normal to the bc plane": "over 50"}, "hole_density_of_states_mass_mₑ": 13, "effective_density_of_valence_states_at_300_K_per_cm3": 1.2e+21, "valence_top_at": "near k = (0.38, 0.23, 0.15)", "distance_to_the_next_valence_band_eV": 0.0}, "structure": {"cell": {"a": 8.942, "b": 9.428, "c": 9.214, "alpha": 91.77, "beta": 102.8, "gamma": 105.87}, "sites": [["C", "2i", 0.0302, 0.0023, 0.2121], ["C", "2i", 0.0629, 0.8805, 0.153], ["C", "2i", 0.1201, 0.6845, 0.4734], ["C", "2i", 0.1442, 0.5859, 0.2433], ["C", "2i", 0.1468, 0.1389, 0.2432], ["C", "2i", 0.1944, 0.8266, 0.5735], ["C", "2i", 0.2106, 0.6225, 0.1092], ["C", "2i", 0.2114, 0.8933, 0.1213], ["C", "2i", 0.2376, 0.5097, 0.0297], ["C", "2i", 0.2459, 0.7642, 0.0572], ["C", "2i", 0.2949, 0.1525, 0.2118], ["C", "2i", 0.3048, 0.5425, 0.9071], ["C", "2i", 0.3268, 0.0312, 0.149], ["C", "2i", 0.3377, 0.4301, 0.8141], ["C", "2i", 0.3404, 0.2917, 0.8629], ["C", "2i", 0.3661, 0.4599, 0.673], ["C", "2i", 0.3704, 0.186, 0.7739], ["C", "2i", 0.3943, 0.3536, 0.5838], ["C", "2i", 0.397, 0.2163, 0.6336], ["H", "2i", 0.0285, 0.2257, 0.87], ["H", "2i", -0.0074, 0.6673, 0.4239], ["H", "2i", 0.0865, 1.0096, 0.7662], ["H", "2i", 0.1215, 0.2343, 0.2901], ["H", "2i", 0.1331, 0.5878, 0.531], ["H", "2i", 0.1439, 0.8187, 0.6712], ["H", "2i", 0.1721, 0.9203, 0.5148], ["H", "2i", 0.2077, 0.3989, 0.065], ["H", "2i", 0.3234, 0.8454, 0.6141], ["H", "2i", 0.322, 0.2655, 0.9723], ["H", "2i", 0.3641, 0.5668, 0.6344], ["H", "2i", 0.3725, 0.0798, 0.8153], ["H", "2i", 0.3879, 0.2578, 0.2348], ["H", "2i", 0.4129, 0.3775, 0.4739], ["H", "2i", 0.4418, 0.0437, 0.1227], ["H", "2i", 0.4199, 0.1342, 0.5634], ["O", "2i", 0.049, 0.4679, 0.2497], ["O", "2i", 0.2013, 0.6959, 0.3519], ["N", "2i", 0.3127, 0.7887, 0.9402], ["N", "2i", 0.3442, 0.6815, 0.8687]], "relaxed_in": "r²SCAN+rVV10", "starting_structure": "a measured one from the Crystallography Open Database"}, "ground_state": {"method": "r²SCAN+rVV10", "program": "dft", "energy_above_hull_meV_per_atom": 222, "magnetic_order": "none"}, "notes_on_the_results": {"notes": ["Electrons, whose edge lies at the zone-boundary point k = (0, 0, 0.5): 5.92 mₑ at 3° from a, 42.6 at 23° from the normal to the ab plane and 130 at 19° from [01−1], with a harmonic mean of 15.0. Their density-of-states mass, with all bands and valleys, is 10.5 mₑ. At the edge's own wavevector, the next band lies 0.08 eV higher. Among the states within 0.1 eV of the edge, that vertical distance falls to about 0.03 eV.", "Holes, whose edge lies at a point near k = (0.38, 0.23, 0.15): 17.0 mₑ at 11° from [011], 25.5 at 12° from [01−1] and 100 at 5° from the normal to the bc plane, with a harmonic mean of 27.8. Their density-of-states mass, with all bands and valleys, is 13.1 mₑ. At the edge's own wavevector, the next band lies 0.05 eV lower. Among the states within 0.1 eV of the edge, that vertical distance falls to zero.", "HSE06 puts the valence top at zone-boundary point k = (0.5, −0.5, 0), so the holes' masses may differ from these.", "The remaining notes are on the crystal's structure and ground state.", "Its volume ends 9% smaller than in the measured structure from which it began. The calculation leaves out thermal and zero-point expansion."], "on_the_method": {"known_error": "We have no test on crystals of molecules or on bands as narrow as its electrons' and holes', whose masses depend strongly on the functional, and whose real carriers often hop as small polarons."}}, "run_times": {"this_property": ["r²SCAN+rVV10 single point with band energies, 6 runs (78 atoms, 18 k-points): from 13 s (bands at 2 k-points) to 63 s (bands at 320 k-points) on 16 vCPUs (AMD EPYC), summing to 4.0 min.", "BoltzTraP2, band interpolation and Boltzmann transport (78 atoms, 7 bands, 390 irreducible k-points): 5 s on 4 vCPUs (Intel Xeon).", "Together these used 64 vCPU-minutes."]}}